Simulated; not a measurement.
{"formula": "MoS2", "space_group": "P6_3/mmc", "property": "infrared spectrum", "method": {"name": "r²SCAN+rVV10, from the harmonic vibrations at Γ and the Born charges, with the response to a field in r²SCAN", "program": "dft", "known_error": "In our tests of r²SCAN on 200 measured infrared and Raman lines of 41 crystals, half of the frequencies were within 1.6% and nine in ten within 7%, soft ones worst, but no intensity was compared with a measurement."}, "notes": ["The lines are at their harmonic, transverse frequencies. Stability away from Γ wasn't calculated. Intensities are areas, averaged over directions and for a mole of the formula as it's written. A relative one has the largest as 100, and is null where symmetry forbids the line. Brackets give the direction of the field that is absorbed. Only the main shares of the kinetic energy are given. A line with no motion named may still stretch bonds."], "caution": "The crystal's structure or ground state is in some doubt; see the notes after the results.", "values": {"infrared_active_lines": 2, "strongest_line_cm-1": 384, "its_intensity_km_per_mol": 36.7, "total_intensity_km_per_mol": 40.8, "highest_polar_longitudinal_frequency_cm-1": 471, "lines": [{"frequency_cm-1": 25, "symmetry": "E2g", "relative_intensity": null, "raman_active": true, "kinetic_energy": "Mo 60%, S 40%"}, {"frequency_cm-1": 48, "symmetry": "B1g", "relative_intensity": null, "raman_active": false, "kinetic_energy": "Mo 61%, S 39%"}, {"frequency_cm-1": 284, "symmetry": "E2u", "relative_intensity": null, "raman_active": false, "kinetic_energy": "S 100%"}, {"frequency_cm-1": 286, "symmetry": "E1g", "relative_intensity": null, "raman_active": true, "kinetic_energy": "S 100%"}, {"frequency_cm-1": 384, "symmetry": "E1u (⊥ c)", "relative_intensity": 100, "raman_active": false, "kinetic_energy": "S 60%, Mo 40%", "motion": "stretches Mo–S"}, {"frequency_cm-1": 385, "symmetry": "E2g", "relative_intensity": null, "raman_active": true, "kinetic_energy": "S 60%, Mo 40%", "motion": "stretches Mo–S"}, {"frequency_cm-1": 410, "symmetry": "B2u", "relative_intensity": null, "raman_active": false, "kinetic_energy": "S 100%"}, {"frequency_cm-1": 416, "symmetry": "A1g", "relative_intensity": null, "raman_active": true, "kinetic_energy": "S 100%"}, {"frequency_cm-1": 470, "symmetry": "A2u (∥ c)", "relative_intensity": 11, "raman_active": false, "kinetic_energy": "S 60%, Mo 40%", "motion": "stretches Mo–S"}, {"frequency_cm-1": 475, "symmetry": "B1g", "relative_intensity": null, "raman_active": false, "kinetic_energy": "S 61%, Mo 39%", "motion": "stretches Mo–S"}]}, "structure": {"cell": {"a": 3.176, "c": 12.515}, "sites": [["Mo", "2b", 0, 0, 0.25], ["S", "4f", "1/3", "2/3", 0.1258]], "relaxed_in": "r²SCAN+rVV10", "starting_structure": "a calculated one from the Materials Project"}, "ground_state": {"method": "r²SCAN+rVV10", "program": "dft", "energy_above_hull_meV_per_atom": 5, "magnetic_order": "none"}, "notes_on_the_results": {"notes": ["By symmetry, the optical modes are A1g + E1g + 2E2g, seen in Raman spectra alone; A2u + E1u, seen in infrared spectra alone; and 2B1g + B2u + E2u, seen in neither.", "The Born charges, as means over directions and each element's atoms, are −0.70 for Mo and 0.35 for S.", "The remaining notes are on the crystal's structure and ground state.", "The crystal lies 5 meV per atom above another structure of this formula, a measured one (COD 1531960) in space group P6_3/mmc too but with its atoms arranged differently.", "At its size, the gap in r²SCAN+rVV10 is typically 20 to 40% too narrow, by our tests, and can be under half the real one."]}, "run_times": {"this_property": ["r²SCAN+rVV10 finite-difference Γ-point phonons with their ground state (6 atoms, 243 k-points): 31 s on 16 vCPUs (Intel Xeon).", "r²SCAN DFPT permittivity and Born charges with their ground state (6 atoms, 243 k-points, 400-point k-mesh for the field's response in a reduced basis): 1.9 min on 4 vCPUs (AMD EPYC).", "Together these used 16 vCPU-minutes."]}}